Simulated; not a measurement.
{"formula": "NiTa4S8", "space_group": "P6_3/mmc", "property": "band gap", "method": {"name": "HSE06, without phonons or spin–orbit coupling", "program": "dft", "known_error": "In our tests HSE06 left no gap in two magnets that are measured to have one of about 1 eV or more."}, "notes": ["The calculation keeps the crystal's symmetry, so it could miss a gap that needs orbitals or charges to order, or atoms to pair.", "The remaining notes are on the crystal's structure and ground state.", "Without a U, r²SCAN can turn an insulating sulfide or selenide with moments into a metal, as r²SCAN did GaV₄S₈ in our tests, though most such metals had no gap in HSE06 either.", "r²SCAN can give a metal moments that are too large, or that the real one lacks, and can choose the wrong order."], "caution": "The crystal's structure or ground state is in some doubt; see the notes after the results.", "values": {"band_gap_eV": 0.0}, "structure": {"cell": {"a": 6.658, "c": 12.035}, "sites": [["Ni", "2a", 0, 0, 0], ["Ta", "2b", 0, 0, 0.25], ["Ta", "6h", 0.4929, 0.9858, 0.25], ["S", "4f", "1/3", "2/3", 0.117], ["S", "12k", 0.1672, 0.3344, 0.6216]], "relaxed_in": "r²SCAN", "starting_structure": "a guess, made by putting other elements into another crystal's structure, and relaxing or resizing it with learned potentials"}, "ground_state": {"method": "r²SCAN", "program": "dft", "energy_above_hull_meV_per_atom": 0, "band_gap_eV": 0.0, "band_gap_with_spin_orbit_eV": 0.0, "magnetic_order": "ferromagnetic"}, "notes_on_the_results": {"notes": ["It isn't counted as a half-metal in HSE06: the majority spin has a gap of 0.15 eV, but the Fermi level lies at or beyond its lower edge.", "The remaining notes are on the crystal's structure and ground state.", "Learned potentials relaxed some other structures of this formula and put them higher, and DFT didn't calculate them, so one may still be lower."]}, "run_times": {"this_property": ["HSE06 single point with band energies, 2 runs (26 atoms, 48 k-points, bands at 5 k-points, spin-polarised): 1.8 to 4.4 min each on 32 vCPUs.", "PBEsol+U single point, 6 runs (26 atoms, 18 k-points, spin-polarised): 20 to 89 s each on 4 vCPUs (AMD EPYC), summing to 5.3 min.", "PBEsol+U search for the lowest filling of the orbitals (26 atoms, 18 k-points, spin-polarised, light settings): 8.2 min on 4 vCPUs (AMD EPYC).", "Together these used 4.2 vCPU-hours."]}}